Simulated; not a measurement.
{"property": "how strain changes a hop's barrier", "host": "wurtzite GaN", "formula": "GaN", "defect": "Zn on a site of Ga paired with a vacancy of Ga", "symbol": "Zn_Ga–v_Ga", "method": "Plane-wave PAW DFT, in a supercell of 156 sites with one k-point away from Γ, Gaussian smearing of 0.01 eV and no symmetry, at 0 K and without vibrations, dispersion or spin–orbit coupling. The starts are the lowest form and the highest saddle of the lowest path for long-range travel that a search with elastic bands had found in r²SCAN, without strain and with an older build. That path keeps the vacancy within 4.5 Å of the guest. r²SCAN relaxed the atoms to 0.005 eV/Å without strain, and to 0.01 at each strain of the series. The saddle, to twice those forces, came from a minimum-mode search that tested its curvature and order once but not its ends, and was mostly followed by relaxations across that mode and our own Newton steps along it. HSE06 and PBEsol each moved the atoms again, without strain. Each method has its own lattice and elastic constants, and its cutoff's middle is 570 eV in r²SCAN, 510 eV in HSE06 and 510 eV in PBEsol. Each relaxed cell was searched for lower electronic states. A strained one starts from the unstrained structure and magnetic order, so another form may come lower under strain. Dipoles come from the stress less the perfect supercell's, averaged over the defect's own symmetry. Charged formation energies have Kumagai and Oba's correction, with r²SCAN's static permittivity and its slope in the strain. Their dipoles take the band edge's own slope, in place of the program's estimated offset. A barrier is a plain difference of energies.", "known_error": "This kind missed its check against measurements. The main methods missed five measured migration volumes, all small, by 93% of their mean size on average. Only one was in a host with a gap, germanium, where r²SCAN has the right sign but over twice the size. No saddle's anisotropy was checked. A migration volume can depend on the supercell's size, mostly in oxides and Ge. In r²SCAN a larger supercell changed 13 of 77 migration volumes by over 10% and 0.5 Å³, with a median of 19% among those. Ten of them were among the 32 in oxides, and two among the five in Ge.", "definitions": "Strain and stress are positive in tension. The conventional cell's a lies along x and its b in the plane of x and y, and tensors are listed as xx, yy, zz, yz, xz and xy. The elastic dipole is minus the formation energy's slope in the strain, with the atoms' chemical potentials fixed. The relaxation volume is that energy's slope in the pressure, where 1 Å³ is 6.24 meV/GPa. It's the crystal's change of volume at a fixed number of sites. An atom's listed neighbours are only its nearest, and may leave out bonds that are over about a tenth longer. So these volumes and the series leave out the new site that a vacancy's atom may take elsewhere, which its formation volume and enthalpy would include. A charged defect's values depend on where its electrons go, and have the Fermi level tied to the valence band's top unless they name the conduction band. Where a strain splits either edge, dipoles and slopes take its mean. The barrier is the saddle's energy over the lowest form's, which needn't lie beside it, and leaves out the defect's formation. The migration dipole is the saddle's less the mean over the lowest form's orientations, and a positive migration volume means that pressure raises the barrier. Under biaxial strain the crystal is a film on the named plane with a free face, and under uniaxial stress a bar along the named direction with free sides, both by linear elasticity. Slopes are for the printed orientation under each equivalent plane or direction. The series takes at each sign the one that lowers the energy most, as if the defect could turn, and does so for the form and the saddle separately, so it gives the easiest copy of this hop, which needn't be enough for long-range travel. The barrier's slopes hold only while a strain splits the lowest form's orientations by less than kT.", "notes": ["The guest and the vacancy have formal charges of one sign, so the pair may not stay together.", "Another saddle on the path lay within 0.15 eV of this one, and could become the highest under strain.", "At the charge -4: In the search this pair lay above its separated parts at every Fermi level, so it isn't bound, and would last only while they can't move.", "This charge needn't be the stable one at a given Fermi level.", "Without strain, one such path runs only within one plane, or any equivalent one, and the search found none as low that spreads further.", "In r²SCAN the correction for the charge's images gives +4 Å³ of the relaxation volume of the lowest form, which is less sure for that.", "In r²SCAN the correction for the charge's images gives +4 Å³ of the relaxation volume of the saddle, which is less sure for that."], "host_crystal": {"space_group": "P6_3mc", "a_b_c_Å": {"r²SCAN": [3.184, 3.184, 5.184], "HSE06": [3.185, 3.185, 5.178], "PBEsol": [3.183, 3.183, 5.185]}, "volume_per_atom_Å3": {"r²SCAN": 11.38, "HSE06": 11.37, "PBEsol": 11.37}, "bulk_modulus_GPa": {"r²SCAN": 196, "HSE06": 199, "PBEsol": 189}, "elastic_constants_in_r²SCAN_GPa": {"C11": 362, "C12": 133, "C13": 94, "C33": 400, "C44": 98, "C66": 115}, "band_gap_eV": {"r²SCAN": 2.37, "HSE06": 3.22, "PBEsol": 1.89}, "gap_under_pressure_meV_per_GPa": {"r²SCAN": 35.7, "HSE06": 38.6, "PBEsol": 34.9}}, "lowest_form": {"charge": -4, "net_spin_μB": 0, "structure_in_r²SCAN": {"point_group_within_0.1_Å": "m", "in_words": "One Zn has 4 N at 2.01 to 2.04 Å, and lies on a site of Ga, which in the perfect crystal has 4 neighbours at a mean 1.95 Å. A site of Ga, which in the perfect crystal has 4 neighbours at a mean 1.95 Å, is empty, with 4 N at 2.13 to 2.17 Å from its middle.", "nearest_atoms_Å": ["Zn 1.59 -0.92 1.30", "N -0.05 -1.88 0.64", "N 1.61 0.98 0.64", "N 3.25 -1.88 0.64", "N 1.58 -0.93 3.33", "N -3.34 1.93 -1.99", "N -1.59 -1.11 -2.00", "N 0.17 1.93 -2.00", "N -1.59 0.92 0.88"]}, "Bader_charges_and_volumes_in_r²SCAN": "Zn +1.11 e and 10.4 Å³; the perfect host's Ga +1.67 e and 9.2 Å³; the perfect host's N -1.67 e and 13.6 Å³", "elastic_dipole_eV": {"r²SCAN": [5.8, 5.8, 15.5, 0.0, 0.0, 0.0], "HSE06": [8.4, 8.4, 16.9, 0.0, 0.0, 0.0], "PBEsol": [4.9, 4.9, 14.8, 0.0, 0.0, 0.0]}, "relaxation_volume_Å3": {"r²SCAN": 7.4, "HSE06": 9.1, "PBEsol": 6.9}, "relaxation_volume_with_the_Fermi_level_at_the_conduction_band_Å3": {"r²SCAN": -15.5, "HSE06": -15.7, "PBEsol": -15.5}}, "saddle": {"charge": -4, "net_spin_μB": 0, "structure_in_r²SCAN": {"point_group_within_0.1_Å": "1", "in_words": "One Zn has 4 N at 1.97 to 2.05 Å, and lies on a site of Ga, which in the perfect crystal has 4 neighbours at a mean 1.95 Å. One Ga lies between the sites, with 1 N at 1.80 Å and 1 N at 2.13 Å. A site of Ga, which in the perfect crystal has 4 neighbours at a mean 1.95 Å, is empty, with 4 N at 1.93 to 2.14 Å from its middle. A site of Ga, which in the perfect crystal has 4 neighbours at a mean 1.95 Å, is empty, with 4 N at 1.96 to 2.12 Å from its middle.", "nearest_atoms_Å": ["Zn -1.73 -0.41 1.86", "Ga 0.44 0.33 -0.40", "N 1.62 -0.48 -1.49", "N -0.05 -1.20 1.20", "N -0.24 2.22 -1.33", "N 1.34 1.32 1.26", "N -1.77 -0.28 -1.35", "N -3.39 -1.36 1.22", "N -1.80 1.52 1.21", "N -1.75 -0.41 3.91", "N 3.18 2.42 -1.42", "N -0.15 -3.37 -1.42"]}, "Bader_charges_and_volumes_in_r²SCAN": "Zn +1.10 e and 10.4 Å³; Ga +1.65 e and 9.7 Å³", "elastic_dipole_eV": {"r²SCAN": [7.3, -2.7, 13.7, 2.2, -2.0, -6.1], "HSE06": [9.8, -0.7, 14.8, 2.3, -2.0, -6.2], "PBEsol": [6.2, -3.2, 13.1, 2.1, -1.9, -5.8]}, "relaxation_volume_Å3": {"r²SCAN": 5.0, "HSE06": 6.4, "PBEsol": 4.5}, "relaxation_volume_with_the_Fermi_level_at_the_conduction_band_Å3": {"r²SCAN": -17.9, "HSE06": -18.3, "PBEsol": -17.9}}, "hop": {"largest_moves_between_its_ends": "Ga by (-1.5, -2.7, 0.0) Å", "barrier_eV": {"r²SCAN": 2.19, "HSE06": 2.27, "PBEsol": 2.04}, "migration_dipole_eV": {"r²SCAN": [1.6, -8.4, -1.8, 2.2, -2.0, -6.1], "HSE06": [1.4, -9.0, -2.0, 2.3, -2.0, -6.2], "PBEsol": [1.4, -8.1, -1.7, 2.1, -1.9, -5.8]}, "migration_volume_Å3": {"r²SCAN": -2.4, "HSE06": -2.6, "PBEsol": -2.4}, "slopes_of_the_barrier": {"meV_per_%_of_biaxial_strain": {"(0 0 1)": {"r²SCAN": 60, "HSE06": 66, "PBEsol": 59}}, "meV_per_%_of_strain_under_uniaxial_stress": {"[1 0 0]": {"r²SCAN": -46, "HSE06": -46, "PBEsol": -43}, "[1 1 0]": {"r²SCAN": 123, "HSE06": 127, "PBEsol": 118}, "[0 1 0]": {"r²SCAN": -16, "HSE06": -14, "PBEsol": -16}}}, "classical_rates_with_an_assumed_prefactor_of_1e13_per_s": {"at_400_°C": {"log10_of_hops_per_s": {"r²SCAN": -3.4, "HSE06": -4.0, "PBEsol": -2.3}, "factor_at_1_GPa_of_pressure": {"r²SCAN": 1.3, "HSE06": 1.3, "PBEsol": 1.3}, "range_of_the_methods_in_decades": 1.7}, "at_1000_°C": {"log10_of_hops_per_s": {"r²SCAN": 4.3, "HSE06": 4.0, "PBEsol": 4.9}, "factor_at_1_GPa_of_pressure": {"r²SCAN": 1.1, "HSE06": 1.2, "PBEsol": 1.1}, "range_of_the_methods_in_decades": 0.9}}}, "agreement_of_the_methods": "Each of the defect's volumes and slopes has 3 methods. Of the 9 that aren't close to zero, they agree on every sign, and their range is a median 8% of the largest size.", "series_in_r²SCAN": {"hydrostatic_pressure": {"volume_change_%": [-1.5, 0.0, 1.5], "pressure_GPa": [3.05, 0.0, -2.84], "lowest_form": {"mean_distance_from_Zn_to_its_4_nearest_N_Å": [2.01, 2.022, 2.033], "mean_distance_from_an_empty_site_of_Ga_to_its_neighbours_Å": [2.118, 2.151, 2.183]}, "saddle": {"mean_distance_from_Zn_to_its_4_nearest_N_Å": [2.011, 2.022, 2.032], "mean_distance_from_an_empty_site_of_Ga_to_its_neighbours_less_any_that_has_left_its_site_Å": [2.021, 2.042, 2.063]}, "barrier_eV": [2.145, 2.189, 2.231]}, "biaxial_strain_on_(0 0 1)": {"strain_%": [-2.0, -1.0, 0.0, 1.0, 2.0], "stress_GPa": [-9.67, -4.67, 0.0, 4.32, 8.31], "volume_change_per_unit_strain": 1.53, "lowest_form": {"mean_distance_from_Zn_to_its_4_nearest_N_Å": [1.998, 2.01, 2.022, 2.034, 2.046], "mean_distance_from_an_empty_site_of_Ga_to_its_neighbours_Å": [2.077, 2.114, 2.151, 2.189, 2.228]}, "saddle": {"mean_distance_from_Zn_to_its_4_nearest_N_Å": [1.999, 2.01, 2.022, 2.034, 2.046], "mean_distance_from_an_empty_site_of_Ga_to_its_neighbours_less_any_that_has_left_its_site_Å": [1.997, 2.019, 2.042, 2.066, 2.091]}, "barrier_eV": [2.062, 2.127, 2.189, 2.247, 2.302]}, "uniaxial_stress_along_[1 0 0]_unless_another_is_named": {"strain_%": [-1.0, 0.0, 1.0], "stress_GPa": [-3.1, 0.0, 2.98], "volume_change_per_unit_strain": 0.52, "lowest_form": {"direction": ["[1 0 0]", null, "[1 1 0]"], "mean_distance_from_Zn_to_its_4_nearest_N_Å": [2.018, 2.022, 2.026], "mean_distance_from_an_empty_site_of_Ga_to_its_neighbours_Å": [2.138, 2.151, 2.163]}, "saddle": {"direction": ["[1 1 0]", null, "[1 0 0]"], "mean_distance_from_Zn_to_its_4_nearest_N_Å": [2.018, 2.022, 2.026], "mean_distance_from_an_empty_site_of_Ga_to_its_neighbours_less_any_that_has_left_its_site_Å": [2.035, 2.042, 2.051]}, "barrier_eV": [2.064, 2.189, 2.14]}}, "run_times": ["r²SCAN relaxation and search for lower states of the perfect supercell, in the DFT code (156 atoms): 181 s on 8 vCPUs (AMD EPYC).", "r²SCAN relaxation and search for lower states, in the DFT code (155 atoms): 128 s on 8 vCPUs (AMD EPYC).", "r²SCAN relaxations and searches for lower states under strain of the perfect supercell, in the DFT code, 4 runs (156 atoms): 207 to 513 s each on 8 vCPUs (AMD EPYC).", "r²SCAN relaxations and searches for lower states under strain, in the DFT code (155 atoms): 1,073 s on 8 vCPUs (AMD EPYC).", "r²SCAN saddle search and search for lower states, in the DFT code (155 atoms): 617 s on 8 vCPUs (AMD EPYC).", "r²SCAN saddle searches and searches for lower states under strain, in the DFT code (155 atoms): 1,101 s on 8 vCPUs (AMD EPYC).", "HSE06 relaxation and search for lower states of the perfect supercell, in the DFT code (156 atoms): 30 s on one H200.", "HSE06 relaxation and search for lower states, in the DFT code (155 atoms): 32 s on one H200.", "HSE06 saddle search and search for lower states, in the DFT code (155 atoms): 26 s on one H200.", "PBEsol relaxation and search for lower states of the perfect supercell, in the DFT code (156 atoms): 77 s on 8 vCPUs (AMD EPYC).", "PBEsol relaxation and search for lower states, in the DFT code (155 atoms): 91 s on 8 vCPUs (AMD EPYC).", "PBEsol saddle search and search for lower states, in the DFT code (155 atoms): 96 s on 8 vCPUs (AMD EPYC)."]}